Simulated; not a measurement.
{"formula": "Nd2Ti3O8Cl2", "space_group": "Pbcn", "property": "effective masses", "method": {"name": "r²SCAN without spin–orbit coupling or phonons, as the bare bands' conductivity masses, averaged over each edge's carriers at 300 K", "program": "Our DFT code and BoltzTraP2 26.3.1"}, "notes": ["A carrier's mass is the harmonic mean over directions.", "The distance to the next band is the least at one k-point, among the states within 0.1 eV of the edge.", "A density-of-states mass gives the effective density of states at 300 K, and can lie under the conductivity mass where a band isn't parabolic.", "Real 4f levels, which are left out, can lie within the gap, and then take the place of a band edge.", "Values are capped at 50 mₑ. A heavier mass is only rough, and the interpolation's noise can make it far too light.", "Coordinates of k are in the reciprocal axes of the conventional cell.", "The remaining notes are on the crystal's structure and ground state.", "Nd is calculated as trivalent, with its 4f electrons held in the core, so their moment and levels are left out. Its PAW file is pslibrary's, regenerated with an added f projector that was set by agreement with VASP.", "The gap in r²SCAN is usually too narrow, but the 4f levels that are left out, above all Pr's and Tb's, can really lie inside a wide gap, and make the real one narrower still."], "caution": "Some of these results are doubtful; see the notes after them.", "values": {"electron_mass_mₑ": 15, "electron_masses_by_direction_mₑ": {"along c": 5.4, "along b": "over 50", "along a": "over 50"}, "electron_density_of_states_mass_mₑ": 12, "effective_density_of_conduction_states_at_300_K_per_cm3": 1.1e+21, "conduction_bottom_at": "zone-boundary point k = (0.5, 0.5, 0)", "distance_to_the_next_conduction_band_eV": 0.0, "hole_mass_mₑ": 2.1, "hole_masses_by_direction_mₑ": {"along a": 1.0, "along c": 3.0, "along b": 10}, "hole_density_of_states_mass_mₑ": 2.4, "effective_density_of_valence_states_at_300_K_per_cm3": 9.3e+19, "valence_top_at": "Γ", "distance_to_the_next_valence_band_eV": 0.0}, "structure": {"cell": {"a": 14.837, "b": 11.582, "c": 5.028}, "sites": [["Nd", "8d", 0.1627, 0.1369, 0.0225], ["Ti", "4c", 0, 0.592, 0.25], ["Ti", "8d", 0.1623, 0.4227, 0.1291], ["O", "8d", 0.0765, 0.455, 0.4379], ["O", "8d", 0.0812, 0.3177, 0.9261], ["O", "8d", 0.2205, 0.2986, 0.2508], ["O", "8d", 0.2368, 0.4689, 0.8284], ["Cl", "8d", 0.0766, 0.1031, 0.5178]], "relaxed_in": "r²SCAN", "starting_structure": "a calculated one from the Materials Project"}, "ground_state": {"method": "r²SCAN", "program": "our DFT code", "energy_above_hull_meV_per_atom": 0, "magnetic_order_without_4f_moments": "none"}, "notes_on_the_results": {"notes": ["The conduction band comes within 0.02 eV of its bottom at Γ too.", "Electrons, whose edge lies at the zone-boundary point k = (0.5, 0.5, 0): 5.37 mₑ along c, 180 along b and 530 along a, with a harmonic mean of 15.5. Their band comes within 0.02 eV of that edge at Γ, where the gap counts as direct. Their density-of-states mass, with all bands and valleys, is 12.4 mₑ. Two bands meet at the edge, to within 5 meV."], "on_the_method": {"known_error": "We have no test on bands as narrow as its electrons', whose masses depend strongly on the functional, and whose real carriers often hop as small polarons."}}, "run_times": {"this_property": ["Our DFT code, r²SCAN single point with band energies, 6 runs (60 atoms, 12 k-points): from 20 s (bands at 20 k-points) to 4.5 min (bands at 320 k-points) on 16 vCPUs, summing to 13 min.", "BoltzTraP2, band interpolation and Boltzmann transport (60 atoms, 23 bands, 472 irreducible k-points): 15 s on 4 vCPUs (Intel Xeon).", "Together these used 3.6 vCPU-hours."]}}